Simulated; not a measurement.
{"formula": "Zr2Ta2Rh", "space_group": "I4/mmm", "property": "plasma frequency and Fermi velocity", "method": {"name": "r²SCAN", "program": "The DFT code and BoltzTraP2 26.3.1", "known_error": "In our tests on 28 metals, its plasma frequencies missed the measured ones by 13% in the median and were mostly too high, most of all in the magnets Fe and FeSn, at 1.7 and 2.6 times the measured."}, "notes": ["BoltzTraP2 interpolated the bands from 525 irreducible k-points. The sums over the Fermi surface are at 300 K, without spin–orbit coupling. The plasma frequency is Drude's, unscreened. All electrons are taken to have one mean free path λ, which isn't calculated. Correlations that make electrons heavier are left out."], "structure": {"cell": {"a": 3.34, "c": 16.751}, "sites": [["Zr", "4e", 0, 0, 0.4033], ["Ta", "4e", 0, 0, 0.2052], ["Rh", "2a", 0, 0, 0]], "relaxed_in": "r²SCAN", "starting_structure": "a calculated one from the Alexandria database"}, "values": {"plasma_frequency_eV": 4.43, "rms_fermi_velocity_1e5_m_per_s": 3.73, "resistivity_times_mean_free_path_1e-16_ohm_m2": 10.3, "lowest_plasma_frequency_eV": 2.9, "highest_plasma_frequency_eV": 5.03, "resistivity_times_mean_free_path_along_best_axis_1e-16_ohm_m2": 8.21, "resistivity_times_mean_free_path_along_worst_axis_1e-16_ohm_m2": 20.7}, "ground_state": {"method": "r²SCAN", "program": "dft", "energy_above_hull_meV_per_atom": 26, "magnetic_order": "none"}, "notes_on_the_results": {"notes": ["The plasma frequency is 5.03 eV in the ab plane and 2.90 along c, with a root mean square of 4.43. On their own k-mesh, these sums have 1.01 states per eV and atom at the Fermi level.", "The resistivity times λ is 8.21 × 10⁻¹⁶ Ω m² in the ab plane and 20.7 along c, with a harmonic mean of 10.3."]}, "run_times": {"this_property": ["r²SCAN single point with band energies, 4 runs (5 atoms, 576 k-points): from 12 s (bands at 87 k-points) to 17 s (bands at 320 k-points) on 4 vCPUs (AMD EPYC), summing to 58 s.", "r²SCAN single point with band energies (5 atoms, 576 k-points, bands at 525 k-points): 7 s on 16 vCPUs (AMD EPYC).", "BoltzTraP2, band interpolation and Boltzmann transport, 3 runs (5 atoms, 6 bands): from 4 s (87 irreducible k-points) to 6 s (525 irreducible k-points) on 4 vCPUs (AMD EPYC), summing to 14 s.", "Together these used 6.7 vCPU-minutes."]}}